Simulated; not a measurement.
{"formula": "Sn2IBr3", "space_group": "C2/m", "property": "relaxed structure and formation energy", "method": {"name": "r²SCAN+rVV10", "program": "our DFT code", "known_error": "On layered crystals in our tests, it missed measured formation enthalpies by 0.08 eV per atom and volumes by 1.9% on average. Its competing phases and elements may have used any of our builds. Put on one zero, their energies agreed within 0.13 meV per atom in nine of ten, but about one magnetic run in fifty ended in another state."}, "notes": ["The values with spin–orbit coupling rest on a further run, with no atom moved. All the others leave it out. In our tests on six compounds, our DFT code and VASP differed by 0.01 eV per atom on average in the coupling's effect on the formation energy.", "The hull is built from a list of measured and predicted phases of these elements, in the same method. Most of those were relaxed by a learned potential and then loosely by DFT, which in a few left the potential's cell as it was.", "A label such as Sn1 counts that element's sites, in the structure's order.", "The gap of a halide in r²SCAN+rVV10 is typically 25 to 35% too narrow, by our tests.", "With spin–orbit coupling a gap in r²SCAN+rVV10 is usually too narrow, so it needn't be nearer the real one than the gap without."], "caution": "Some of these results are doubtful; see the notes after them.", "structure": {"cell": {"a": 17.872, "b": 4.354, "c": 12.413, "beta": 120.29}, "sites": [["Sn", "4i", 0.1228, 0, 0.422], ["Sn", "4i", 0.3642, 0, 0.1458], ["I", "4i", 0.4422, 0, 0.792], ["Br", "4i", 0.0823, 0, 0.6653], ["Br", "4i", 0.1635, 0, 0.0334], ["Br", "4i", 0.2693, 0, 0.3916]], "relaxed_in": "r²SCAN+rVV10", "before_relaxation": {"source": "a calculated one from the Alexandria database", "space_group": "C2/m", "cell": {"a": 19.101, "b": 4.428, "c": 14.335, "beta": 127.23}, "sites": [["Sn", "4i", 0.1263, 0, 0.3832], ["Sn", "4i", 0.3726, 0, 0.1297], ["I", "4i", 0.4337, 0, 0.8113], ["Br", "4i", 0.0635, 0, 0.692], ["Br", "4i", 0.185, 0, 0.0488], ["Br", "4i", 0.3002, 0, 0.4321]]}}, "values": {"formation_energy_eV_per_atom": -0.727, "energy_above_hull_meV_per_atom": 34, "cohesive_energy_eV_per_atom": 2.87, "band_gap_eV": 2.29, "gap_is_direct": true, "least_direct_gap_eV": 2.29, "density_g_per_cm3": 4.81, "volume_Å3_per_atom": 34.75, "magnetic_order": "none", "formation_energy_with_spin_orbit_eV_per_atom": -0.712, "band_gap_with_spin_orbit_eV": 2.19, "least_direct_gap_with_spin_orbit_eV": 2.19, "dimensions_of_bonding": 2, "is_polar": false, "nearest_neighbours_Å": {"Sn–Br": 2.83, "Sn–I": 3.14}, "neighbours": {"Sn1": "5 Br at 2.83 to 3.44 Å and 2 I at 3.17 Å", "Sn2": "5 Br (2 at 2.97, 2 at 2.98 and 1 at 3.13 Å) and 1 I at 3.14 Å [SnBr₅I octahedron, angles 85 to 101°]", "I": "3 Sn (1 at 3.14 and 2 at 3.17 Å)", "Br1": "4 Sn (2 at 2.98, 1 at 3.26 and 1 at 3.44 Å)", "Br2": "3 Sn (2 at 2.97 and 1 at 3.13 Å)", "Br3": "3 Sn (1 at 2.83 and 2 at 3.05 Å)"}, "lowest_mixture_of_other_formulas": [{"formula": "SnBr2", "space_group": "Pnma", "share_of_atoms": 0.5, "formation_energy_eV_per_atom": -0.832, "structure_is_from": "the Materials Project"}, {"formula": "SnIBr", "space_group": "Pnma", "share_of_atoms": 0.5, "formation_energy_eV_per_atom": -0.689, "structure_is_from": "the Materials Project"}], "energy_above_that_mixture_meV_per_atom": 34}, "notes_on_the_results": {"notes": ["DFT reaches this structure both by itself and after a learned potential has taken the relaxation's first steps. No distortion of lower symmetry was looked for, except any that an order of spins or orbitals brings, so the crystal may be unstable against one.", "The crystal's relaxation moved far from the starting structure.", "Through its 2 I and 5 Br, Sn1 shares edges with 7 Sn, and corners with 2 Sn. Through its 1 I and 5 Br, Sn2 shares edges with 6 Sn, and corners with 2 Sn (Sn–Br–Sn 124°).", "The strongest bonds, judged by their lengths, form layers, and the shortest contact between those is Sn–Br at 3.44 Å.", "The formation energy is relative to grey Sn, solid I₂ and solid Br₂.", "No moments survive from a start with parallel spins.", "The band gap is direct, at the zone-boundary point k = (1, 0, 0). Here k is in the reciprocal axes of the conventional cell."]}, "run_times": {"relaxation_and_ground_state": ["The learned potential PET-MAD, first guess at the structure, which DFT may not use (12 atoms): 13 s on 4 vCPUs (AMD EPYC).", "Our DFT code, r²SCAN+rVV10 single point, 3 runs (12 atoms): from 8 s (24 k-points) to 20 s (24 k-points, spin-polarised) on 4 vCPUs (Intel Xeon), summing to 47 s.", "Our DFT code, r²SCAN+rVV10 relaxation, 4 runs (12 atoms): from 4 s (24 k-points, 2 steps) to 16 s (24 k-points, 12 steps) on 16 vCPUs, summing to 37 s.", "Our DFT code, r²SCAN+rVV10 relaxation (12 atoms, 12 k-points, 12 steps): 22 s on 4 vCPUs (AMD EPYC).", "Our DFT code, r²SCAN+rVV10 single point with band energies (12 atoms, 24 k-points, bands at 65 k-points): 11 s on 16 vCPUs (Intel Xeon).", "Our DFT code, r²SCAN+rVV10 single point with band energies (12 atoms, 24 k-points, bands at 5 k-points): 5 s on 4 vCPUs (AMD EPYC).", "Our DFT code, r²SCAN+rVV10+SOC single point with band energies, 2 runs (12 atoms, 24 k-points): 7 s (bands at 11 k-points) and 22 s (with a search for the band edges over many further k-points) on 16 vCPUs.", "Together these used 26 vCPU-minutes."]}}